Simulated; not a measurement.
{"step": "MoO(Cp)* → MoO* + (Cp)*", "abbreviations": {"Cp": "cyclopentadienyl, C5H5"}, "face": "Mo(110)", "about": "Part of a network of reactions for the thermal atomic layer deposition of Mo on itself. The slab was cut from the crystal at rev-vdW-DF2's lattice (a = 3.149 Å), and is 6.7 Å thick, with its lowest 50% of atoms held. In rev-vdW-DF2's tests of this slab with Cl, CO and an adatom, a finer k-mesh than the energies' moved an energy of adsorption by up to 0.03 eV (1.5%), a wider cell (where the site was the same) by 0.02 eV (0.8%), and more held layers by 0.02 eV (0.9%), where the percentages are of those energies' mean size. ", "method": "Plane-wave PAW DFT in our DFT code. rev-vdW-DF2 made the structures and vibrations, from starts that learned potentials proposed, and r²SCAN+rVV10, optB88-vdW and RPBE are single points on those structures. optB88-vdW is close kin to rev-vdW-DF2, so their agreement shows little, and RPBE has no dispersion, so it binds large fragments too weakly. A star marks what is adsorbed. Each fragment is alone in its cell on a clean face, where a film that grows is crowded and rough. Energies are electronic, with no zero-point energy unless they say so. The slab is Mo64, with its lowest 32 atoms held, in a cell of 1.12 nm² by 22.5 Å, with a dipole correction. Its k-mesh is 2×2 shifted for structures and 3×3 for energies, which are extrapolated from a Gaussian smearing of 0.2 eV. Each energy had a search for lower electronic states. rev-vdW-DF2's also tested for a magnet, and the other methods have spin only where it found one. Wavenumbers are with the slab held still, so by the reduced mass the stretch of a bond to one of its atoms is too low, by up to about half where that atom is much the lighter. Reactants and products are each at their lowest found, and apart, from runs that aren't among those timed here. Atoms count as bonded within 1.22 times the sum of their covalent radii plus 0.1 Å, and hollows of different stacking aren't told apart.", "search": "The learned potential PET-MAD began 32 scans, and refined the lowest, which it also tried at 24 other places. Another learned potential climbed from 32 copies of the lowest tops. DFT tried 3 of the lowest paths, and a lower one may exist. Moves between sites and conformers are taken to be faster than the step. One calculator jumped between all these structures, which is the likely cause of any warning on its trajectory's energy.", "known_errors": ["Against 15 barriers of small molecules on Ru, Rh, Ir and NiAl, derived from measurements (three are those of functionals that match molecular beams, one of them RPBE), the mean absolute error was 0.41 eV (46% of the mean size) in rev-vdW-DF2, 0.50 (55%) in r²SCAN+rVV10, 0.35 (39%) in optB88-vdW and 0.16 (18%) in RPBE. On average rev-vdW-DF2 put the 7 from the gas 0.56 eV (77%) too low, the 5 splittings on the surface 0.29 eV (31%) too low and the 3 recombinations 0.28 eV (22%) too high. In rev-vdW-DF2, 29 differences between them of over 0.2 eV (0.87 on average) were 58% off, and 86% had the right sign. So rev-vdW-DF2 missed our pass mark (0.2 eV and 25%, with differences under 50% off and 85% right in sign). RPBE met it. Trends between faces are barely tested. No measured case had a halogen, a precursor or a large ligand, or was on Mo or a silicide.", "In all 26 whole reactions that were checked against tabulated enthalpies (of metal halides, carbonyls and RuO₄), all four methods put the way from the gaseous precursor to the film too far uphill, by a mean 1.6 to 1.9 eV a molecule (47% to 57% of the mean size). Their spread doesn't show this error, and how it's shared among the steps is unknown.", "A random 162 steps were searched again on PET-MAD alone, about three times as hard and from another seed. In rev-vdW-DF2 its top was over 0.1 eV lower (about 14% of a typical barrier) in 24, and that much higher in 11. Only 10 of the lower ones were converged saddles that lead to the products, and those were at most 0.5 eV lower.", "As a test of the program alone, VASP made r²SCAN+rVV10 single points on the same structures for 1099 steps of smaller fragments without spin. Its barriers differed from our DFT code's by a mean 0.004 eV (0.6% of their mean size), and by at most 0.03."], "outcome": "The top is a saddle that was converged on DFT's forces, with a negative curvature along its mode. DFT relaxations from its two sides gave the structures before and after it. Those could stop at 0.05 eV/Å, so either may be a shelf and no true minimum.", "top_above_the_reactants_eV": {"rev-vdW-DF2": 0.87, "r²SCAN+rVV10": 0.96, "optB88-vdW": 0.88, "RPBE": 0.95, "range": "0.09 eV, 10% of their mean size (0.09 eV without RPBE)"}, "reaction_energy_eV": {"rev-vdW-DF2": 0.32, "r²SCAN+rVV10": 0.33, "optB88-vdW": 0.35, "RPBE": 0.35, "range": "0.03 eV, 9% of their mean size (0.03 eV without RPBE)", "signs": "agree"}, "rates": {"about": "By transition-state theory, at kT/h over the highest in free energy of the top and the two sides, with no tunnelling, diffusion or count of equivalent paths. Where two fragments meet, a constant is per site, and is to be multiplied by both coverages. The adsorbate's atoms vibrate harmonically on a rigid slab, with imaginary modes and those under 50 cm⁻¹ raised to that, which understates the entropy of what is loosely bound.", "°C": [200, 300, 400], "forward": {"rev-vdW-DF2_zero_point_change_to_the_top_eV": -0.05, "rev-vdW-DF2_prefactor_over_the_top_at_300_°C_per_s": "8.7e+12", "log10_rate_constant_per_s": {"rev-vdW-DF2": [4.1, 5.7, 6.8], "r²SCAN+rVV10": [3.1, 4.9, 6.1], "optB88-vdW": [4.0, 5.6, 6.7], "RPBE": [3.2, 5.0, 6.2], "range": [1.0, 0.8, 0.7], "range_without_RPBE": [1.0, 0.8, 0.7]}}, "backward": {"rev-vdW-DF2_zero_point_change_to_the_top_eV": -0.06, "rev-vdW-DF2_prefactor_over_the_top_at_300_°C_per_s": "5.5e+12", "log10_rate_constant_per_s": {"rev-vdW-DF2": [7.5, 8.4, 9.1], "r²SCAN+rVV10": [6.6, 7.7, 8.4], "optB88-vdW": [7.7, 8.6, 9.2], "RPBE": [6.9, 8.0, 8.7], "range": [1.1, 0.9, 0.8], "range_without_RPBE": [1.1, 0.9, 0.8]}}}, "in_rev-vdW-DF2": {"apart": {"MoO(Cp)*": "Mo to 4 Mo; C to 1 Mo (×2); C to 3 Mo; H to 1 Mo; O to 3 Mo", "MoO*": "Mo to 4 Mo; O to 3 Mo", "(Cp)*": "C to 2 Mo (×4); C to 1 Mo"}, "along_the_path": {"before": {"eV_against_the_top_on_the_structures_mesh": -0.54, "parting_Mo1–C10_Å": 2.33, "bonded": "Mo to 4 Mo; C to 2 Mo (×2); C to 1 Mo (×3); O to 3 Mo"}, "top": {"eV_against_the_top_on_the_structures_mesh": 0.0, "parting_Mo1–C10_Å": 2.68, "bonded": "Mo to 4 Mo; C to 1 Mo (×3); C to 2 Mo; O to 2 Mo"}, "after": {"eV_against_the_top_on_the_structures_mesh": -0.15, "parting_Mo1–C10_Å": 3.23, "bonded": "Mo to 4 Mo; C to 1 Mo (×3); C to 3 Mo; C to 2 Mo; O to 2 Mo"}}, "at_the_top": {"bonds_to_the_slab_Å": {"Mo1–Mo(s)": [2.37, 2.59, 2.62, 3.14], "C2–Mo(s)": [2.29], "C4–Mo(s)": [2.33], "C6–Mo(s)": [2.39, 2.46], "C8–Mo(s)": [2.23], "O12–Mo(s)": [2.04, 2.14]}, "own_bonds_Å": {"C2–C4": 1.46, "C4–C6": 1.5, "C6–C8": 1.47, "Mo1–C10": 2.68, "C2–C10": 1.46, "C8–C10": 1.45, "Mo1–H11": 2.15, "Mo1–O12": 2.0}, "bader_charge_e": -1.63, "bader_charges_e": {"Mo1": 0.4, "C2": -0.18, "C4": -0.24, "C6": -0.29, "C8": -0.19, "C10": -0.2, "O12": -1.1}, "work_function_eV": {"clean": 4.84, "with_it": 4.01}, "d_band_centre_of_the_bonded_atoms_when_clean_eV": -0.21, "largest_move_of_a_slab_atom_Å": 0.18, "wavenumbers_cm-1": "71i 80 102 132 151 193 219 279 295 307 406 492 514 537 625 680 686 699 728 827 848 892 925 964 997 1019 1175 1204 1250 1264 1305 2666 2959 2981 3109 3111", "structure_Å": "Mo1 0.00 0.00 1.86; C2 2.42 -3.05 2.30; H3 3.31 -2.61 2.74; C4 2.21 -4.48 2.10; H5 2.88 -5.21 2.57; C6 0.72 -4.70 2.05; H7 0.28 -5.60 2.50; C8 0.08 -3.41 2.33; H9 -0.87 -3.30 2.86; C10 1.11 -2.39 2.35; H11 0.99 -1.51 3.04; O12 -0.57 1.91 1.64; Mo(s) 0.86 1.66 0.08; Mo(s) 1.72 -0.90 0.10; Mo(s) -1.96 1.77 0.16; Mo(s) -1.11 -0.93 -0.02; Mo(s) 2.66 -3.44 0.06; Mo(s) 0.77 -5.98 0.03; Mo(s) -0.20 -3.50 0.12"}}, "run_times": ["a search for a fragment's poses with the learned potential PET-MAD (76 atoms): 508 s on 16 vCPUs (AMD EPYC).", "a search for a step's saddles with the learned potential PET-MAD (76 atoms): 820 s on 16 vCPUs (AMD EPYC).", "rev-vdW-DF2 search for a saddle and its ends in our DFT code, with the learned potential PET-MAD choosing the steps, 2 runs (76 atoms): 1,016 to 1,094 s each on 16 vCPUs (AMD EPYC).", "rev-vdW-DF2 relaxation of a slab in our DFT code (64 atoms): 29 s on 16 vCPUs (AMD EPYC).", "rev-vdW-DF2 single point on a slab in our DFT code, with a search for lower electronic states, 3 runs (64 to 76 atoms): 19 to 422 s each on 16 vCPUs (AMD EPYC).", "r²SCAN+rVV10 single point on a slab in our DFT code, with a search for lower electronic states, 2 runs (64 to 76 atoms): 123 to 231 s each on 16 vCPUs (AMD EPYC).", "optB88-vdW single point on a slab in our DFT code, with a search for lower electronic states, 2 runs (64 to 76 atoms): 37 to 77 s each on 16 vCPUs (AMD EPYC).", "RPBE single point on a slab in our DFT code, with a search for lower electronic states, 2 runs (64 to 76 atoms): 32 to 68 s each on 16 vCPUs (AMD EPYC).", "searches for saddles and their ends with a learned potential, and not DFT (76 atoms): 11 s on one shared H100.", "rev-vdW-DF2 force constants of an adsorbate by finite differences in our DFT code, 2 runs (76 atoms): 745 to 802 s each on 16 vCPUs (AMD EPYC)."]}